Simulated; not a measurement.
{"series": "recombinative desorption, as the site's atoms change (reaction: Cl* + H* → HCl(g); crystal: Ge; face: (111)-2×2 with adatoms; cover of the other sites: none; site: an adatom and the nearest rest atom)", "what_changes": "the site's atoms", "about": "These values are gathered from the members' own records, and the series may have further members that aren't given here. A pair of members is compared in the methods that have both. The methods disagree on it if two put it in opposite orders, each by more than any stated margin, and it's otherwise too close to tell if one is within that margin. Signs are counted likewise. A percentage is null where the mean size is within the margin. Agreement between methods doesn't show that they're right.", "quantities": [{"quantity": "the barrier from the lowest earlier minimum on the surface to the saddle, in eV", "methods_and_checks": ["Plane-wave PAW DFT on slabs in the DFT code, with no zero-point terms. A learned potential proposed the structures, r²SCAN+rVV10 converged them, and any other method is a single point on those. This sort of step missed our check against measurements. Against 6 measured barriers to the desorption of H₂ from Si, Ge and diamond, and of HCl and HBr from Ge, with zero-point terms added and the lowest of our mechanisms for each, r²SCAN+rVV10 was off by 0.33 eV on average (15% of their mean size), and too high in 4. On the same structures the error was 0.34 eV (15%) in HSE06-D3(BJ), 0.43 eV (19%) in rev-vdW-DF2, 0.49 eV (21%) in RPBE. Of 8 differences over 0.3 eV between those cases, r²SCAN+rVV10 had the right sign in 8, and was off by 0.63 eV (39%) on average. Most of the references rest on desorption peaks with an assumed prefactor, and are uncertain by about 15%. The largest misses, on diamond, are each for one mechanism. RPBE has no dispersion term, so can put a state that dispersion binds, as it does a large adsorbed molecule, far too high. The methods' agreement is therefore also counted without it."], "members": [{"member": "at an adatom and the nearest rest atom (Ge–Cl and Ge–H)", "r²SCAN+rVV10": 1.27, "HSE06-D3(BJ)": 1.37, "rev-vdW-DF2": 1.01, "RPBE": 1.17}, {"member": "at an adatom and the nearest rest atom (Ge–Cl and Sn–H)", "r²SCAN+rVV10": 1.07, "HSE06-D3(BJ)": 1.18, "rev-vdW-DF2": 0.82, "RPBE": 0.97}], "agreement": {"margin": 0.03, "all methods but RPBE": {"on_each_member's_sign": {"agree": 2, "disagree": 0}, "on_each_pair's_order": {"agree": 1, "disagree": 0}}, "all methods": {"on_each_member's_sign": {"agree": 2, "disagree": 0}, "on_each_pair's_order": {"agree": 1, "disagree": 0}}, "HSE06-D3(BJ) against r²SCAN+rVV10": {"on_each_member's_sign": {"agree": 2, "disagree": 0}, "on_each_pair's_order": {"agree": 1, "disagree": 0}, "mean_difference": 0.105, "mean_absolute_difference_as_percent_of_the_mean_size": 9.0, "mean_absolute_difference_in_changes_between_members_as_percent_of_their_mean_size": 5.0}, "rev-vdW-DF2 against r²SCAN+rVV10": {"on_each_member's_sign": {"agree": 2, "disagree": 0}, "on_each_pair's_order": {"agree": 1, "disagree": 0}, "mean_difference": -0.255, "mean_absolute_difference_as_percent_of_the_mean_size": 21.8, "mean_absolute_difference_in_changes_between_members_as_percent_of_their_mean_size": 5.0}, "RPBE against r²SCAN+rVV10": {"on_each_member's_sign": {"agree": 2, "disagree": 0}, "on_each_pair's_order": {"agree": 1, "disagree": 0}, "mean_difference": -0.1, "mean_absolute_difference_as_percent_of_the_mean_size": 8.5, "mean_absolute_difference_in_changes_between_members_as_percent_of_their_mean_size": 0.0}}}, {"quantity": "the largest rise on the whole way from the reactants to the products, any desorption included, in eV", "methods_and_checks": ["Plane-wave PAW DFT on slabs in the DFT code, with no zero-point terms. A learned potential proposed the structures, r²SCAN+rVV10 converged them, and any other method is a single point on those. This sort of step missed our check against measurements. Against 6 measured barriers to the desorption of H₂ from Si, Ge and diamond, and of HCl and HBr from Ge, with zero-point terms added and the lowest of our mechanisms for each, r²SCAN+rVV10 was off by 0.33 eV on average (15% of their mean size), and too high in 4. On the same structures the error was 0.34 eV (15%) in HSE06-D3(BJ), 0.43 eV (19%) in rev-vdW-DF2, 0.49 eV (21%) in RPBE. Of 8 differences over 0.3 eV between those cases, r²SCAN+rVV10 had the right sign in 8, and was off by 0.63 eV (39%) on average. Most of the references rest on desorption peaks with an assumed prefactor, and are uncertain by about 15%. The largest misses, on diamond, are each for one mechanism. RPBE has no dispersion term, so can put a state that dispersion binds, as it does a large adsorbed molecule, far too high. The methods' agreement is therefore also counted without it."], "members": [{"member": "at an adatom and the nearest rest atom (Ge–Cl and Ge–H)", "r²SCAN+rVV10": 1.46, "HSE06-D3(BJ)": 1.5, "rev-vdW-DF2": 1.14, "RPBE": 1.17}, {"member": "at an adatom and the nearest rest atom (Ge–Cl and Sn–H)", "r²SCAN+rVV10": 1.07, "HSE06-D3(BJ)": 1.18, "rev-vdW-DF2": 0.82, "RPBE": 0.97}], "agreement": {"margin": 0.03, "all methods but RPBE": {"on_each_member's_sign": {"agree": 2, "disagree": 0}, "on_each_pair's_order": {"agree": 1, "disagree": 0}}, "all methods": {"on_each_member's_sign": {"agree": 2, "disagree": 0}, "on_each_pair's_order": {"agree": 1, "disagree": 0}}, "HSE06-D3(BJ) against r²SCAN+rVV10": {"on_each_member's_sign": {"agree": 2, "disagree": 0}, "on_each_pair's_order": {"agree": 1, "disagree": 0}, "mean_difference": 0.075, "mean_absolute_difference_as_percent_of_the_mean_size": 5.9, "mean_absolute_difference_in_changes_between_members_as_percent_of_their_mean_size": 17.9}, "rev-vdW-DF2 against r²SCAN+rVV10": {"on_each_member's_sign": {"agree": 2, "disagree": 0}, "on_each_pair's_order": {"agree": 1, "disagree": 0}, "mean_difference": -0.285, "mean_absolute_difference_as_percent_of_the_mean_size": 22.5, "mean_absolute_difference_in_changes_between_members_as_percent_of_their_mean_size": 17.9}, "RPBE against r²SCAN+rVV10": {"on_each_member's_sign": {"agree": 2, "disagree": 0}, "on_each_pair's_order": {"agree": 1, "disagree": 0}, "mean_difference": -0.195, "mean_absolute_difference_as_percent_of_the_mean_size": 15.4, "mean_absolute_difference_in_changes_between_members_as_percent_of_their_mean_size": 48.7}}}, {"quantity": "the reaction energy, in eV", "methods_and_checks": ["Plane-wave PAW DFT on slabs in the DFT code, with no zero-point terms. A learned potential proposed the structures, r²SCAN+rVV10 converged them, and any other method is a single point on those. This sort of step missed our check against measurements. Against 6 measured barriers to the desorption of H₂ from Si, Ge and diamond, and of HCl and HBr from Ge, with zero-point terms added and the lowest of our mechanisms for each, r²SCAN+rVV10 was off by 0.33 eV on average (15% of their mean size), and too high in 4. On the same structures the error was 0.34 eV (15%) in HSE06-D3(BJ), 0.43 eV (19%) in rev-vdW-DF2, 0.49 eV (21%) in RPBE. Of 8 differences over 0.3 eV between those cases, r²SCAN+rVV10 had the right sign in 8, and was off by 0.63 eV (39%) on average. Most of the references rest on desorption peaks with an assumed prefactor, and are uncertain by about 15%. The largest misses, on diamond, are each for one mechanism. RPBE has no dispersion term, so can put a state that dispersion binds, as it does a large adsorbed molecule, far too high. The methods' agreement is therefore also counted without it."], "members": [{"member": "at an adatom and the nearest rest atom (Ge–Cl and Ge–H)", "r²SCAN+rVV10": 1.46, "HSE06-D3(BJ)": 1.5, "rev-vdW-DF2": 1.14, "RPBE": 0.98}, {"member": "at an adatom and the nearest rest atom (Ge–Cl and Sn–H)", "r²SCAN+rVV10": 1.04, "HSE06-D3(BJ)": 1.09, "rev-vdW-DF2": 0.73, "RPBE": 0.55}], "agreement": {"margin": 0.03, "all methods but RPBE": {"on_each_member's_sign": {"agree": 2, "disagree": 0}, "on_each_pair's_order": {"agree": 1, "disagree": 0}}, "all methods": {"on_each_member's_sign": {"agree": 2, "disagree": 0}, "on_each_pair's_order": {"agree": 1, "disagree": 0}}, "HSE06-D3(BJ) against r²SCAN+rVV10": {"on_each_member's_sign": {"agree": 2, "disagree": 0}, "on_each_pair's_order": {"agree": 1, "disagree": 0}, "mean_difference": 0.045, "mean_absolute_difference_as_percent_of_the_mean_size": 3.6, "mean_absolute_difference_in_changes_between_members_as_percent_of_their_mean_size": 2.4}, "rev-vdW-DF2 against r²SCAN+rVV10": {"on_each_member's_sign": {"agree": 2, "disagree": 0}, "on_each_pair's_order": {"agree": 1, "disagree": 0}, "mean_difference": -0.315, "mean_absolute_difference_as_percent_of_the_mean_size": 25.2, "mean_absolute_difference_in_changes_between_members_as_percent_of_their_mean_size": 2.4}, "RPBE against r²SCAN+rVV10": {"on_each_member's_sign": {"agree": 2, "disagree": 0}, "on_each_pair's_order": {"agree": 1, "disagree": 0}, "mean_difference": -0.485, "mean_absolute_difference_as_percent_of_the_mean_size": 38.8, "mean_absolute_difference_in_changes_between_members_as_percent_of_their_mean_size": 2.4}}}]}